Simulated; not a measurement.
{"formula": "C6H13Cl2CoN5O4", "space_group": "P-1", "property": "orbital make-up of the electronic states", "method": {"name": "r²SCAN+rVV10, with Löwdin's projections of the states", "program": "our DFT code", "known_error": "In our tests on 61 crystals, our DFT code and VASP agreed within 0.05 eV on a centre and 1 point on a share nine times in ten, but another choice of orbitals often changes a share by 10 to 60% of itself, and typically moves a centre by 0.1 eV, or by 0.3 for an early metal's d and 0.7 for a metal's p."}, "notes": ["Our DFT code projects the states on free atoms' orbitals, made orthogonal by Löwdin's method, and our own script averages over energy, so counts and shares are approximate.", "A shell's centre is the mean energy of the middle 80% of its filled states, over all its element's atoms, and its marks are the means around their 10% and 90% points. Its count includes its share of the bonds, so a formally empty shell has one too.", "Energies are from the valence-band top, and states are counted down to −12 eV. A shell may have gaps between its marks, so its centre is a mean and needn't be a level. Weight in a distant band can pull a mark far out, and the centre too.", "The shares of the highest filled and the lowest empty state are means over any states that are degenerate with them. Those within 0.3 eV can differ, since a flatter band nearby can outweigh that state.", "The rest of the states lies in shells that aren't named, such as most elements' outer s, or in no orbital, as between the atoms. Most metals' empty p shells aren't projected on, so their neighbours' counts and shares take in part of that weight.", "The remaining notes are on the crystal's structure and ground state.", "Without a U, the gap in r²SCAN+rVV10 of a compound with moments on an open d shell can be several times too narrow.", "r²SCAN+rVV10 can choose the wrong magnetic order, or give one to a crystal that really has none."], "caution": "Some of these results are doubtful; see the notes after them.", "structure": {"cell": {"a": 6.348, "b": 9.65, "c": 10.966, "alpha": 110.58, "beta": 96.63, "gamma": 105.78}, "sites": [["Co", "2i", 0.0816, 0.1386, 0.2967], ["C", "2i", 0.1843, 0.3444, 0.9106], ["C", "2i", 0.2267, 0.4891, 0.1533], ["C", "2i", 0.2467, 0.4903, 0.028], ["C", "2i", 0.2843, 0.6295, 0.2623], ["C", "2i", 0.3222, 0.6346, 0.0169], ["C", "2i", 0.3741, 0.7718, 0.1286], ["O", "2i", 0.0669, 0.8265, 0.5425], ["O", "2i", 0.2369, 0.1293, 0.1397], ["O", "2i", 0.2426, 0.3809, 0.3805], ["O", "2i", 0.3175, 0.5349, 0.6481], ["N", "2i", 0.0703, 0.1039, 0.7839], ["N", "2i", 0.1077, 0.1842, 0.708], ["N", "2i", 0.1172, 0.2004, 0.9114], ["N", "2i", 0.1808, 0.3359, 0.7855], ["N", "2i", 0.3563, 0.7657, 0.2476], ["H", "2i", 0.0107, 0.8485, 0.4664], ["H", "2i", 0.1632, 0.3806, 0.1662], ["H", "2i", 0.1764, 0.1306, 0.0539], ["H", "2i", 0.231, 0.862, 0.5617], ["H", "2i", 0.2488, 0.4306, 0.4768], ["H", "2i", 0.2659, 0.4673, 0.6957], ["H", "2i", 0.274, 0.6278, 0.6881], ["H", "2i", 0.2741, 0.6375, 0.3621], ["H", "2i", 0.337, 0.6417, 0.9219], ["H", "2i", 0.3932, 0.1336, 0.1449], ["H", "2i", 0.3987, 0.4071, 0.3711], ["H", "2i", 0.3938, 0.8716, 0.3288], ["H", "2i", 0.4322, 0.8876, 0.1274], ["Cl", "2i", 0.2452, 0.8436, 0.8326], ["Cl", "2i", 0.407, 0.1145, 0.4231]], "relaxed_in": "r²SCAN+rVV10", "starting_structure": "a measured one from the Crystallography Open Database"}, "values": {"filled_shells": {"Co 3d": {"electrons_per_atom": 7.2, "centre_eV": -1.86, "lower_mark_eV": -4.8, "upper_mark_eV": 0.0}, "C 2p": {"electrons_per_atom": 2.5, "centre_eV": -6.3, "lower_mark_eV": -10.1, "upper_mark_eV": -2.7}, "O 2p": {"electrons_per_atom": 5.0, "centre_eV": -5.53, "lower_mark_eV": -9.0, "upper_mark_eV": -2.7}, "N 2p": {"electrons_per_atom": 3.2, "centre_eV": -5.74, "lower_mark_eV": -11.0, "upper_mark_eV": -2.6}, "H 1s": {"electrons_per_atom": 0.5, "centre_eV": -7.85, "lower_mark_eV": -10.0, "upper_mark_eV": -5.1}, "Cl 3p": {"electrons_per_atom": 5.7, "centre_eV": -2.31, "lower_mark_eV": -3.7, "upper_mark_eV": -1.4}}, "shares_within_0.3_eV_of_the_valence_band_top_percent": {"Co 3d": 88, "Cl 3p": 6, "O 2p": 3, "N 2p": 2, "C 2p": 1, "the rest": 1}, "shares_within_0.3_eV_of_the_conduction_band_bottom_percent": {"C 2p": 62, "N 2p": 34, "Cl 3p": 1, "the rest": 3}, "shares_of_the_highest_filled_state_percent": {"Co 3d": 86, "Cl 3p": 5, "O 2p": 4, "N 2p": 3, "C 2p": 1, "the rest": 1}, "shares_of_the_lowest_empty_state_percent": {"C 2p": 64, "N 2p": 32, "the rest": 3}}, "ground_state": {"method": "r²SCAN+rVV10", "program": "our DFT code", "energy_above_hull_meV_per_atom": 184, "magnetic_order": "antiferromagnetic"}, "notes_on_the_results": {"notes": ["What a shell has below the lowest energy that is counted, as in the 2s bands of N, O and F, is left out, so its count can be short. That limit may run through a band here, so the marks and centres of C 2p, N 2p and H 1s may depend on it.", "The remaining notes are on the crystal's structure and ground state.", "Its volume ends 5% smaller than in the measured structure from which it began. The calculation leaves out thermal and zero-point expansion."]}, "run_times": {"this_property": ["Our DFT code, r²SCAN+rVV10 single point with density of states (124 atoms, 3×3×3 k-mesh, 210-point k-mesh for the density of states, spin-polarised): 19 min on 16 vCPUs (Intel Xeon)."]}}